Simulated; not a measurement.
{"guest": "C", "face": "Nb(110)", "about": "C in place of Nb, from the face inwards. That bears on whether it gathers at the face of a growing film of Nb, or is buried in it.", "method": "Plane-wave PAW DFT in VASP 6.6.1, with its usual datasets at 450 eV. rev-vdW-DF2 made the structures, from the proposals of the learned potential PET-MAD. RPBE, BEEF-vdW and r²SCAN+rVV10 are single points on those, with all lengths scaled to each one's own lattice. The face is an ideal one, in a small cell with no other defect, and energies are electronic unless they say otherwise. The slab is Nb48, 11.6 Å thick with its lowest 16 atoms held, in a cell of 0.61 nm² by 25.1 Å. Its k-mesh is 3×3 for structures and 4×4 shifted for energies, which are extrapolated from a Gaussian smearing of 0.2 eV, and have a dipole correction. The slab's runs have no spin, and each state was tested for a magnet from one start in rev-vdW-DF2. Against rev-vdW-DF2's, lengths are +1.2% in RPBE, +0.8% in BEEF-vdW, +0.1% in r²SCAN+rVV10. The guest is counted from CH4 less 2 H2, in the gas, and the atom that it replaces from solid Nb.", "search": "One Nb atom was replaced in each of 3 of its planes. At each site, PET-MAD relaxed 32 starts up to 1.5 Å off the site, and DFT the lowest one or two that stayed within 2.4 Å of it and left the other atoms on theirs. Any structure in which whole planes of the film had slid was set aside, even if lower, since these values are for the unfaulted film. The guest may be lower between the atoms, on top of the face, or where a neighbour has filled the site, none of which is sought here, and nor is any barrier.", "known_errors": ["Our check against measurements, mostly quoted ones, had only lone atoms in pure metals, with no halogen and only two on a lattice site. It added the interstitials' zero-point energies. For the deepest H's energy against the enthalpy of solution in the bulk, in 14 cases (H), rev-vdW-DF2 was off by a mean 0.11 eV (24% of their mean size), and by 21% in the changes between them, which met our mark. The first figure is 42% in RPBE, 52% in BEEF-vdW and 23% in r²SCAN+rVV10. For the face's state against the deepest, beside the enthalpy of segregation, in 15 cases (C, S, Si and H), rev-vdW-DF2 was off by a mean 0.29 eV (23% of their mean size), and by 56% in the changes between them, which missed our mark. The first figure is 25% in RPBE, 25% in BEEF-vdW and 30% in r²SCAN+rVV10. Those on a lattice site were off by 0.70 eV (50%) and 0.75 eV (79%), against measurements that we had marked beforehand as weak.", "In random samples, the differences between a case's states and tops moved by a mean 0.01 eV (1% of their mean size) and at most 0.10 eV, in 174 cases, with two more k-points each way in rev-vdW-DF2. Lone atoms' formation energies then moved by a mean 0.01 eV (1% of their mean size) and at most 0.14 eV, in 171 cases. The Bader charges' grid wasn't tested.", "Our DFT code, a second code with its own datasets, differed on the energies between states and tops by a mean 0.02 eV (1% of their mean size) and at most 0.14 eV, in 122 cases, and in r²SCAN+rVV10 by a mean 0.02 eV (1% of their mean size) and at most 0.15 eV, in 122 cases. It didn't repeat the formation energies.", "On lattice sites, a larger slab moved those differences in rev-vdW-DF2 by a mean 0.11 eV (13% of their mean size) and at most 0.53 eV, in 18 cases, and the formation energies by a mean 0.09 eV (5% of their mean size) and at most 0.59 eV, in 20 cases.", "Between the atoms, a larger slab moved those differences in rev-vdW-DF2 by a mean 0.08 eV (4% of their mean size) and at most 0.37 eV, in 9 cases, and the formation energies by a mean 0.05 eV (4% of their mean size) and at most 0.20 eV, in 9 cases.", "With three times the starts, on the same potential, 1 of 119 states and 1 of 15 tops were new or over 0.05 eV lower."], "sites": [{"site_under_the_outermost_atoms_Å": 0.0, "the_guest_lies": "beside or over the vacancy, rather than in it", "formation_energy_eV": {"rev-vdW-DF2": 1.45, "RPBE": 1.72, "BEEF-vdW": 1.53, "r²SCAN+rVV10": 1.53, "range": "0.27 eV, 17% of their mean size", "signs": "agree"}, "energy_over_that_at_4.6_Å_eV": {"rev-vdW-DF2": -1.5, "RPBE": -1.5, "BEEF-vdW": -1.59, "r²SCAN+rVV10": -1.6, "range": "0.10 eV, 6% of their mean size", "signs": "agree"}, "in_rev-vdW-DF2": {"move_off_the_site_Å": 1.26, "height_over_the_clean_face's_outermost_atoms_Å": -0.77, "nearest_neighbours_Å": {"Nb": [2.14, 2.14, 2.23, 2.23, 2.25]}, "bader_charge_e": -1.52, "largest_move_of_a_film_atom_Å": 0.27, "it_and_its_neighbours_Å": "C 0.00 0.00 -0.77; Nb -2.01 -0.15 -0.06; Nb 0.53 -1.94 -0.06; Nb 1.82 -0.09 -2.05; Nb -0.69 1.69 -2.05; Nb -0.86 -1.22 -2.45"}}, {"site_under_the_outermost_atoms_Å": 2.2, "the_guest_lies": "beside or over the vacancy, rather than in it", "formation_energy_eV": {"rev-vdW-DF2": 3.0, "RPBE": 3.21, "BEEF-vdW": 3.16, "r²SCAN+rVV10": 3.14, "range": "0.21 eV, 7% of their mean size", "signs": "agree"}, "energy_over_that_at_4.6_Å_eV": {"rev-vdW-DF2": 0.06, "RPBE": 0.0, "BEEF-vdW": 0.03, "r²SCAN+rVV10": 0.01, "range": "0.06 eV, of values near zero", "signs": "too near zero to tell"}, "in_rev-vdW-DF2": {"move_off_the_site_Å": 1.53, "height_over_the_clean_face's_outermost_atoms_Å": -1.25, "nearest_neighbours_Å": {"Nb": [2.1, 2.1, 2.15, 2.15, 2.19]}, "bader_charge_e": -1.52, "largest_move_of_a_film_atom_Å": 0.48, "it_and_its_neighbours_Å": "C 0.00 0.00 -1.25; Nb 0.57 -1.78 -0.29; Nb -1.86 -0.06 -0.29; Nb -0.60 1.84 -2.19; Nb 1.94 0.05 -2.19; Nb 0.86 1.22 0.35"}}, {"site_under_the_outermost_atoms_Å": 4.6, "the_guest_lies": "beside or over the vacancy, rather than in it", "formation_energy_eV": {"rev-vdW-DF2": 2.94, "RPBE": 3.22, "BEEF-vdW": 3.12, "r²SCAN+rVV10": 3.13, "range": "0.28 eV, 9% of their mean size", "signs": "agree"}, "in_rev-vdW-DF2": {"move_off_the_site_Å": 1.43, "height_over_the_clean_face's_outermost_atoms_Å": -4.6, "nearest_neighbours_Å": {"Nb": [2.16, 2.17, 2.19, 2.19, 2.21]}, "bader_charge_e": -1.51, "largest_move_of_a_film_atom_Å": 0.36, "it_and_its_neighbours_Å": "C 0.00 0.00 -4.60; Nb -0.15 0.10 -6.75; Nb -0.17 0.12 -2.44; Nb -1.44 -1.65 -4.60; Nb 1.07 1.91 -4.60; Nb -1.81 1.28 -4.60"}}], "doubts": ["Some of these results are doubtful; see the notes after them."], "notes_on_the_results": {"doubts": ["The state at 2.2 Å isn't the lowest that was found. A structure with one of the film's atoms moved by over 1.5 Å lies 1.78 eV lower, in rev-vdW-DF2 on the structures' mesh, and such structures weren't sought for themselves."]}, "run_times": ["rev-vdW-DF2 single points on a crystal at several volumes in VASP (1 atoms): 382 s on 16 vCPUs (AMD EPYC).", "RPBE single points on a crystal at several volumes in VASP (1 atoms): 25 s on 16 vCPUs (Intel Xeon).", "BEEF-vdW single points on a crystal at several volumes in VASP (1 atoms): 380 s on 16 vCPUs (AMD EPYC).", "r²SCAN+rVV10 single points on a crystal at several volumes in VASP (1 atoms): 96 s on 16 vCPUs (AMD EPYC).", "a search with the learned potential PET-MAD, 4 runs (48 atoms): 41 to 98 s each on 16 vCPUs (AMD EPYC).", "rev-vdW-DF2 relaxation of a slab in VASP, with the learned potential PET-MAD choosing the steps, 8 runs (48 atoms): 1,000 to 5,256 s each on 16 vCPUs (AMD EPYC).", "rev-vdW-DF2 single point on a slab in VASP, with Bader's charges by critic2, 5 runs (48 atoms): 665 to 1,199 s each on 16 vCPUs (AMD EPYC, Intel Xeon).", "RPBE, BEEF-vdW and r²SCAN+rVV10 single points on a slab in VASP, 4 runs (48 atoms): 2,304 to 4,842 s each on 16 vCPUs (AMD EPYC).", "rev-vdW-DF2 test for spin in VASP, 4 runs (48 atoms): 1,118 to 1,838 s each on 16 vCPUs (AMD EPYC, Intel Xeon).", "rev-vdW-DF2 relaxation of a molecule, and its single points in four functionals, in VASP, 2 runs (2 to 5 atoms): 132 to 153 s each on 16 vCPUs (AMD EPYC)."]}